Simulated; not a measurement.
{"title": "First ligand exchange, on α-cristobalite SiO₂(101) with 4.9 single silanols per nm²: AlCl₃ monomer binds at O–H and loses Cl as HCl", "sort": "first ligand exchange", "process": "Steps of this sort occur in a precursor's half-cycle of atomic layer deposition. These molecules and this surface are one of many combinations that were calculated for comparison, and need not be a working process.", "equation": "O–H* + AlCl₃ → O–AlCl₂* + HCl", "notation": "A star marks what is bound to the surface. AlCl₃ arrives as a monomer. Such compounds can form dimers or chains, and the energies leave out what it takes to part those.", "surface": "α-cristobalite SiO₂(101) with 4.9 single silanols per nm²", "molecules": ["AlCl₃, aluminium trichloride", "HCl, hydrogen chloride"], "series": [{"series": "on several surfaces: AlCl₃ monomer binds at X–H and loses Cl as HCl", "what_changes": "the surface", "here": "α-cristobalite SiO₂(101) with 4.9 single silanols per nm²"}, {"series": "on α-cristobalite SiO₂(101) with 4.9 single silanols per nm²: MCl₃ binds at O–H and loses Cl as HCl", "what_changes": "the central atom M", "here": "Al (monomer)"}, {"series": "on α-cristobalite SiO₂(101) with 4.9 single silanols per nm²: AlL₃ binds at O–H and loses L as HL", "what_changes": "the ligand L", "here": "Cl (monomer)"}, {"series": "on α-cristobalite SiO₂(101) with 4.9 single silanols per nm²: a precursor of Al binds at O–H and loses Cl as HCl", "what_changes": "the rest of the precursor", "here": "AlCl₃ monomer"}, {"series": "on α-cristobalite SiO₂(101) with 4.9 single silanols per nm²: AlCl₃ monomer loses one Cl after another, the first as it arrives from the gas", "what_changes": "the number of ligands already lost", "here": 0}], "method": {"slab": "The slab was cut from the bulk crystal, with two sheets of tetrahedra. Its lowest layers are held at the bulk's places, and their cut bonds are capped with H. Its top was annealed with the learned potential PET-MAD-S 1.6, and r²SCAN+rVV10 then chose among several forms. The cell has r²SCAN+rVV10's own lattice constants. For this record DFT relaxed all but the 40 held atoms of the slab's 112 (Si₃₂H₁₆O₆₄), in a periodic cell of 12.86 by 12.86 Å at 99° (1.63 nm²) that is 25 Å high.", "dft": "Plane-wave PAW DFT in our DFT code, with a cutoff of 540 eV (around which the plane waves fade out), the Γ point alone, Gaussian smearing of 0.01 eV and a dipole correction. Each gas is one molecule in a box, at the same cutoff. Structures were converged on r²SCAN+rVV10's own forces, to 0.03 eV/Å unless a doubt says otherwise, by our optimiser, in which a learned potential only chooses the next point. Each energy is then a single point with a search for lower electronic states, magnetic ones included. The values in HSE06-D3(BJ), rev-vdW-DF2, RPBE and ωB97M-V are such single points on r²SCAN+rVV10's structures, and not those methods' own minima or saddles. RPBE has no dispersion term, so can put a state that dispersion binds, as it does a large adsorbed molecule, far too high.", "search": "Paths were searched with the potential PET-MAD (PET-MAD-S 1.6, learned from r²SCAN without spin), with D3(BJ) added. From 16 choices of reacting atoms it relaxed 190 poses with the bonds half made, tried to climb from 35 of them to saddles, and drove the bonds from 20 other starts, and found 40 paths, repeats included. The choices were of these sorts: at an OH bonded to one Si, with that group's own hydrogen; at an OH bonded to one Si, with the proton of a neighbour, an OH bonded to one Si; at an OH bonded to one Si, with that group's own hydrogen, from a start that also touches an OH bonded to one Si. A second learned potential made 165 further searches for saddles and relaxed 200 poses of the adsorbed gas. 10 of the lowest paths were then tried in DFT. The record gives one that runs downhill from the gas if there is one, and otherwise the lowest, preferring those without side reactions. Each saddle has a negative curvature in DFT, and was followed down on both sides. A lower path, or another reaction altogether, may exist. Any barrier between the gas and the path's start wasn't searched for in DFT.", "clusters": "A value “on a cluster” is the slab's in ωB97M-V, plus the named method's less ωB97M-V's on H8AlCl3O2Si2, which is cut from each structure around the reacting atoms, with H on its 6 cut bonds. A gas is its own cluster. Those runs are our DFT code's, all-electron and scalar-relativistic, with the functionals in x2c-TZVPPall with added diffuse functions, and with no counterpoise correction. CCSD(T) is on restricted Hartree–Fock orbitals, with a frozen core and frozen natural orbitals, in x2c-TZVPPall, and MP2 adds the step to x2c-QZVPPall with diffuse functions, without extrapolating. Whatever the cluster leaves out, such as most of a molecule's binding by dispersion, stays the hybrid's. As a test of the cut, the change from r²SCAN+rVV10 to ωB97M-V in the barrier differs by 0.01 eV between cluster and slab, or 2% of that value.", "zero_point_terms": "They are harmonic, from the vibrations of 10 atoms at and around the reacting bonds, with all the others held. Each is for r²SCAN+rVV10's own states, and needn't suit a method whose value is between others.", "warnings": "The optimiser's points go through the program's interface for dynamics, which can warn of a trajectory's energy whenever the search jumps to an unrelated structure. A real change of electronic state at a given structure shows against its single point, and is then listed as a doubt."}, "known_errors": ["This sort of step missed our check against measurements. Against 4 measured apparent activation energies, of silanes with silica's OH and of water with Al–CH₃, with zero-point terms added, r²SCAN+rVV10 was off by 0.27 eV on average (31% of their mean size), and too low in 2. On the same structures the error was 0.26 eV (30%) in HSE06-D3(BJ), 0.28 eV (33%) in rev-vdW-DF2, 0.48 eV (56%) in RPBE. Of 5 differences over 0.3 eV between those cases, r²SCAN+rVV10 had the right sign in 3, and was off by 0.45 eV (55%) on average. One reference was measured in supercritical CO₂, and one is our slope through two measured rates. No barrier of a metal precursor, or on a nitride, was checked. As a rough test of energies, one molecule's ligand exchanges in r²SCAN+rVV10 released this share of a whole cycle's measured heat, which includes the film's condensation: 72% for Al₂O₃.", "In 97 random steps of this kind, searched with one potential, a second search with twice the tries found a path more than 0.1 eV lower, or one with no barrier, in 16, where barriers averaged 0.9 eV. Three slower ones hadn't ended, and neither search can find a mechanism that wasn't among its routes.", "On our structures, mostly of non-metals, VASP's single points repeated 133 of r²SCAN+rVV10's barriers to 0.008 eV on average (1% of their mean size), and 159 reaction energies to 0.012 eV (1%). A finer k-mesh moved such values by under 0.01 eV on average (under 1%), and by 0.17 eV at most.", "Energies are electronic ones, extrapolated to no smearing, with no zero-point, thermal or entropy terms and no spin–orbit coupling. They hold for this slab and coverage, and the slab's size wasn't varied for this case."], "doubts": ["Some of these results are doubtful; see the notes after them."], "reacting_bonds": {"site_and_mechanism": "at an OH bonded to one Si, with that group's own hydrogen, from a start that also touches an OH bonded to one Si", "bonds_to_form": ["H102–Cl115", "Al113–O98"], "bonds_to_break": ["O98–H102"], "pairs_that_the_search_drew_together": ["Al113–O105"], "bonds_free_to_break_or_stay": ["Al113–Cl115"]}, "outcome": "Two saddles were found on the path.", "values": [{"quantity": "barrier", "definition": "The energy of saddle 1 less that of the adsorbed complex. It's the path's largest rise from a minimum to a later saddle. The path itself starts 0.17 eV above the latter, and no barrier between those two was calculated. In CCSD(T) on a cluster, RPBE and ωB97M-V, another of the path's saddles or minima gives a larger value, which is the one given.", "eV": {"r²SCAN+rVV10": 0.6, "CCSD(T) on a cluster": 0.7, "HSE06-D3(BJ)": 0.62, "rev-vdW-DF2": 0.59, "RPBE": 0.8, "ωB97M-V": 0.67}, "agreement": "The slab's 4 methods with dispersion span 0.08 eV, or 13% of r²SCAN+rVV10's value.", "zero_point_term_to_add_eV": {"r²SCAN+rVV10": -0.01}}, {"quantity": "saddle's energy from the gas", "definition": "The energy of saddle 1 less that of the reactants apart. It's negative where the saddle lies below the gas's level. In CCSD(T) on a cluster, RPBE and ωB97M-V, another of the path's saddles or minima gives a larger value, which is the one given.", "eV": {"r²SCAN+rVV10": -1.11, "CCSD(T) on a cluster": -0.97, "HSE06-D3(BJ)": -1.14, "rev-vdW-DF2": -0.93, "RPBE": -0.05, "ωB97M-V": -1.01}, "agreement": "The slab's 4 methods with dispersion agree on the sign, and span 0.21 eV, or 19% of r²SCAN+rVV10's value. RPBE, without dispersion, has the same sign as r²SCAN+rVV10.", "zero_point_term_to_add_eV": {"r²SCAN+rVV10": 0.04}}, {"quantity": "reverse barrier", "definition": "The energy of saddle 1 less that of the path's end. It's the largest such rise on the way back from the path's end. In CCSD(T) on a cluster, RPBE and ωB97M-V, another of the path's saddles or minima gives a larger value, which is the one given.", "eV": {"r²SCAN+rVV10": 0.58, "CCSD(T) on a cluster": 0.71, "HSE06-D3(BJ)": 0.56, "rev-vdW-DF2": 0.57, "RPBE": 0.53, "ωB97M-V": 0.64}, "agreement": "The slab's 4 methods with dispersion span 0.08 eV, or 14% of r²SCAN+rVV10's value.", "zero_point_term_to_add_eV": {"r²SCAN+rVV10": 0.06}}, {"quantity": "adsorption energy", "definition": "The energy of the adsorbed complex less that of the reactants apart. It's negative where the gas binds, before it reacts. Only places near the reacting sites were searched.", "eV": {"r²SCAN+rVV10": -1.72, "CCSD(T) on a cluster": -1.67, "HSE06-D3(BJ)": -1.77, "rev-vdW-DF2": -1.52, "RPBE": -0.85, "ωB97M-V": -1.68}, "agreement": "The slab's 4 methods with dispersion agree on the sign, and span 0.25 eV, or 15% of r²SCAN+rVV10's value. RPBE, without dispersion, has the same sign as r²SCAN+rVV10.", "zero_point_term_to_add_eV": {"r²SCAN+rVV10": 0.04}}, {"quantity": "reaction energy", "definition": "The energy of the products apart less that of the reactants apart. It's negative where the step releases energy. The surface after was relaxed from this path's end, and may not be in its lowest form.", "eV": {"r²SCAN+rVV10": -1.33, "CCSD(T) on a cluster": -1.37, "HSE06-D3(BJ)": -1.35, "rev-vdW-DF2": -1.19, "RPBE": -0.6, "ωB97M-V": -1.33}, "agreement": "The slab's 4 methods with dispersion agree on the sign, and span 0.16 eV, or 12% of r²SCAN+rVV10's value. RPBE, without dispersion, has the same sign as r²SCAN+rVV10.", "zero_point_term_to_add_eV": {"r²SCAN+rVV10": -0.08}}, {"quantity": "reaction energy before anything leaves", "definition": "The energy of the path's end less that of the reactants apart.", "eV": {"r²SCAN+rVV10": -1.69, "CCSD(T) on a cluster": -1.68, "HSE06-D3(BJ)": -1.7, "rev-vdW-DF2": -1.5, "RPBE": -0.58, "ωB97M-V": -1.65}, "agreement": "The slab's 4 methods with dispersion agree on the sign, and span 0.20 eV, or 12% of r²SCAN+rVV10's value. RPBE, without dispersion, has the same sign as r²SCAN+rVV10.", "zero_point_term_to_add_eV": {"r²SCAN+rVV10": -0.02}}, {"quantity": "desorption energy of what leaves", "definition": "The energy of the products apart less that of the path's end. It includes the surface's relaxation afterwards, and no barrier to it was searched for.", "eV": {"r²SCAN+rVV10": 0.36, "CCSD(T) on a cluster": 0.31, "HSE06-D3(BJ)": 0.36, "rev-vdW-DF2": 0.32, "RPBE": -0.03, "ωB97M-V": 0.32}, "agreement": "The slab's 4 methods with dispersion agree on the sign, and span 0.04 eV, or 11% of r²SCAN+rVV10's value.", "zero_point_term_to_add_eV": {"r²SCAN+rVV10": -0.05}}], "rate_constants": {"about": "log₁₀ of rates in s⁻¹ over one saddle at one site, by harmonic transition-state theory. Each takes its method's energies, and r²SCAN+rVV10's quantum vibrations of the atoms that the zero-point terms cover, with those under 50 cm⁻¹ raised to that. The spread is that of the methods with dispersion. It isn't the whole error, since tunnelling, other paths, anharmonic motion and the other atoms' entropy are left out. None is given where a barrier is too low for the theory, or from a molecule that the method binds by under 3kT. They haven't been checked against measurements, and aren't rates of growth or etching.", "tables": [{"of": "From the adsorbed complex over saddle 1. The molecule can desorb instead, so this doesn't rank gases by how readily they react. In CCSD(T) on a cluster, RPBE and ωB97M-V another saddle or minimum gives a larger rise, so there the step is probably slower.", "rates": [{"celsius": 100, "log10_per_second": {"r²SCAN+rVV10": 3.9, "CCSD(T) on a cluster": 3.5, "HSE06-D3(BJ)": 3.6, "rev-vdW-DF2": 4.1, "RPBE": 2.1, "ωB97M-V": 4.2}, "spread_in_decades": 0.7}, {"celsius": 200, "log10_per_second": {"r²SCAN+rVV10": 5.6, "CCSD(T) on a cluster": 5.3, "HSE06-D3(BJ)": 5.4, "rev-vdW-DF2": 5.7, "RPBE": 4.2, "ωB97M-V": 5.8}, "spread_in_decades": 0.5}, {"celsius": 300, "log10_per_second": {"r²SCAN+rVV10": 6.7, "CCSD(T) on a cluster": 6.4, "HSE06-D3(BJ)": 6.5, "rev-vdW-DF2": 6.8, "RPBE": 5.6, "ωB97M-V": 6.9}, "spread_in_decades": 0.5}, {"celsius": 400, "log10_per_second": {"r²SCAN+rVV10": 7.5, "CCSD(T) on a cluster": 7.3, "HSE06-D3(BJ)": 7.3, "rev-vdW-DF2": 7.6, "RPBE": 6.5, "ωB97M-V": 7.7}, "spread_in_decades": 0.4}]}, {"of": "Backwards from the path's end over saddle 1. The molecule can desorb instead, so this doesn't rank gases by how readily they react. In CCSD(T) on a cluster, RPBE and ωB97M-V another saddle or minimum gives a larger rise, so there the step is probably slower.", "rates": [{"celsius": 100, "log10_per_second": {"r²SCAN+rVV10": 3.4, "CCSD(T) on a cluster": 2.5, "HSE06-D3(BJ)": 3.6, "rev-vdW-DF2": 3.4, "RPBE": null, "ωB97M-V": 3.8}, "spread_in_decades": 1.3}, {"celsius": 200, "log10_per_second": {"r²SCAN+rVV10": 5.2, "CCSD(T) on a cluster": 4.5, "HSE06-D3(BJ)": 5.4, "rev-vdW-DF2": 5.2, "RPBE": null, "ωB97M-V": 5.6}, "spread_in_decades": 1.1}, {"celsius": 300, "log10_per_second": {"r²SCAN+rVV10": 6.4, "CCSD(T) on a cluster": 5.8, "HSE06-D3(BJ)": 6.5, "rev-vdW-DF2": 6.4, "RPBE": null, "ωB97M-V": 6.7}, "spread_in_decades": 0.9}, {"celsius": 400, "log10_per_second": {"r²SCAN+rVV10": 7.2, "CCSD(T) on a cluster": 6.7, "HSE06-D3(BJ)": 7.3, "rev-vdW-DF2": 7.2, "RPBE": null, "ωB97M-V": 7.5}, "spread_in_decades": 0.8}]}]}, "notes": ["A separate search over sites and conformers found no product of this equation alone that lies more than 0.05 eV below this path's."], "states": {"about": "All of these are r²SCAN+rVV10's, unless a key names another method. An atom's number is its place in the cell, and a bonded neighbour is any atom within about 1.3 times the sum of the covalent radii, which at a saddle can be a mere contact. Energies count from the surface before the step, with any arriving gas far away. An imaginary wavenumber is from DFT's curvature along a direction that the optimiser's model gave, so its size is a lower limit. Stiff vibrations are the harmonic ones above 1300 cm⁻¹, of the atoms around the reacting bonds alone. A slab's gap and edges are those of the whole thin slab at its k-points, surface states and underside included, so they aren't the material's own. Where a molecule has no bound empty level, its LUMO is a state of its box. The dipole is the whole cell's, and is positive where its positive end is on top.", "in_order": [{"state": "the surface before the step", "is": "a minimum", "lengths_Å": {"O98–H102": 0.97}, "stiff_vibrations_per_cm": [3731, 3804], "bonded_neighbours_Å": {"O98": "H102 0.97, Si74 1.63", "H102": "O98 0.97", "O105": "H109 0.96, Si81 1.63"}, "bader_charges_e": {"O98": -1.46, "H102": 0.62, "O105": -1.45}, "gap_eV": {"r²SCAN+rVV10": 6.72, "HSE06-D3(BJ)": 7.77}, "band_edges_from_the_vacuum_eV": {"r²SCAN+rVV10": {"highest_filled": -8.31, "lowest_empty": -1.59}, "HSE06-D3(BJ)": {"highest_filled": -9.17, "lowest_empty": -1.4}}, "dipole_e_Å": -0.08}, {"state": "the arriving gas", "is": "a molecule of AlCl₃", "lengths_Å": {"Al113–Cl115": 2.07}, "bonded_neighbours_Å": {"Al113": "Cl115 2.07, Cl116 2.07, Cl114 2.07", "Cl115": "Al113 2.07"}, "bader_charges_e": {"Al113": 2.44, "Cl115": -0.81}, "homo_lumo_gap_eV": {"r²SCAN+rVV10": 6.51, "HSE06-D3(BJ)": 7.14}}, {"state": "the adsorbed complex", "is": "a minimum off the path, the lowest that was found with the gas whole, which may lie at another site", "energy_eV": -1.72, "lengths_Å": {"Al113–Cl115": 2.09, "Al113–O105": 1.87, "Al113–H109": 2.41}, "stiff_vibrations_per_cm": [1303, 3330, 3683], "bonded_neighbours_Å": {"O105": "H109 0.99, Si81 1.70, Al113 1.87", "H109": "O105 0.99", "Al113": "O105 1.87, Cl115 2.09, Cl114 2.12, Cl116 2.14", "Cl115": "Al113 2.09"}, "bader_charges_e": {"O105": -1.54, "H109": 0.67, "Al113": 2.5, "Cl115": -0.82, "sum over the atoms from the gas": 0.03}, "gap_eV": {"r²SCAN+rVV10": 6.05, "HSE06-D3(BJ)": 6.91}, "dipole_e_Å": -0.58}, {"state": "the path's start", "is": "a minimum", "energy_eV": -1.55, "lengths_Å": {"H102–Cl115": 2.68, "Al113–O98": 3.93, "O98–H102": 0.96, "Al113–O105": 1.87, "Al113–Cl115": 2.14}}, {"state": "saddle 1", "is": "a saddle", "energy_eV": -1.11, "lengths_Å": {"H102–Cl115": 2.19, "Al113–O98": 2.52, "O98–H102": 0.97, "Al113–O105": 1.94, "Al113–Cl115": 2.2}, "angles_deg": {"O98–H102–Cl115": 122, "Al113–Cl115–H102": 75, "H102–O98–Al113": 88, "Cl115–Al113–O98": 73}, "imaginary_wavenumber_per_cm": 65, "stiff_vibrations_per_cm": [3450, 3625], "bonded_neighbours_Å": {"O98": "H102 0.97, Si74 1.64", "H102": "O98 0.97", "O105": "H109 0.98, Si81 1.69, Al113 1.94", "Al113": "O105 1.94, Cl114 2.13, Cl116 2.14, Cl115 2.20", "Cl115": "Al113 2.20"}, "bader_charges_e": {"O98": -1.5, "H102": 0.64, "O105": -1.54, "Al113": 2.5, "Cl115": -0.81}, "gap_eV": {"r²SCAN+rVV10": 5.67, "HSE06-D3(BJ)": 6.54}, "dipole_e_Å": -0.71}, {"state": "intermediate 1", "is": "a minimum", "energy_eV": -1.29, "lengths_Å": {"H102–Cl115": 2.02, "Al113–O98": 1.97, "O98–H102": 1.0, "Al113–O105": 2.06, "Al113–Cl115": 2.25}}, {"state": "saddle 2", "is": "a saddle", "energy_eV": -1.16, "lengths_Å": {"H102–Cl115": 1.54, "Al113–O98": 1.84, "O98–H102": 1.22, "Al113–O105": 1.99, "Al113–Cl115": 2.54}, "angles_deg": {"O98–H102–Cl115": 146, "Al113–Cl115–H102": 56, "H102–O98–Al113": 85, "Cl115–Al113–O98": 72}, "imaginary_wavenumber_per_cm": 433, "stiff_vibrations_per_cm": [1465, 3487], "bonded_neighbours_Å": {"O98": "H102 1.22, Si74 1.64, Al113 1.84", "H102": "O98 1.22, Cl115 1.54", "O105": "H109 0.98, Si81 1.69, Al113 1.99", "Al113": "O98 1.84, O105 1.99, Cl114 2.13, Cl116 2.14, Cl115 2.54", "Cl115": "H102 1.54, Al113 2.54"}, "bader_charges_e": {"O98": -1.59, "H102": 0.54, "O105": -1.52, "Al113": 2.53, "Cl115": -0.65}, "gap_eV": {"r²SCAN+rVV10": 5.77, "HSE06-D3(BJ)": 6.66}, "dipole_e_Å": -0.69}, {"state": "the path's end", "is": "a minimum", "energy_eV": -1.69, "lengths_Å": {"H102–Cl115": 1.3, "Al113–O98": 1.73, "O98–H102": 1.9, "Al113–O105": 1.9, "Al113–Cl115": 4.0}, "stiff_vibrations_per_cm": [2645, 3404], "bonded_neighbours_Å": {"O98": "Si74 1.61, Al113 1.73", "H102": "Cl115 1.30", "O105": "H109 0.99, Si81 1.71, Al113 1.90", "Al113": "O98 1.73, O105 1.90, Cl116 2.11, Cl114 2.12", "Cl115": "H102 1.30"}, "bader_charges_e": {"O98": -1.68, "H102": 0.36, "O105": -1.53, "Al113": 2.54, "Cl115": -0.37}, "gap_eV": {"r²SCAN+rVV10": 6.47, "HSE06-D3(BJ)": 7.38}, "dipole_e_Å": -0.49}, {"state": "the surface after the step", "is": "a minimum", "lengths_Å": {"Al113–O98": 1.71, "Al113–O105": 1.91}, "stiff_vibrations_per_cm": [3480], "bonded_neighbours_Å": {"O98": "Si74 1.60, Al113 1.71", "O105": "H109 0.98, Si81 1.70, Al113 1.91", "Al113": "O98 1.71, O105 1.91, Cl116 2.12, Cl114 2.12"}, "bader_charges_e": {"O98": -1.69, "O105": -1.53, "Al113": 2.54}, "gap_eV": {"r²SCAN+rVV10": 6.4, "HSE06-D3(BJ)": 7.31}, "band_edges_from_the_vacuum_eV": {"r²SCAN+rVV10": {"highest_filled": -8.34, "lowest_empty": -1.95}, "HSE06-D3(BJ)": {"highest_filled": -9.04, "lowest_empty": -1.73}}, "dipole_e_Å": -0.43}, {"state": "the leaving gas", "is": "a molecule of HCl", "lengths_Å": {"H102–Cl115": 1.28}, "stiff_vibrations_per_cm": [2969], "bonded_neighbours_Å": {"H102": "Cl115 1.28", "Cl115": "H102 1.28"}, "bader_charges_e": {"H102": 0.29, "Cl115": -0.29}, "homo_lumo_gap_eV": {"r²SCAN+rVV10": 7.77, "HSE06-D3(BJ)": 8.29}}]}, "structures": {"about": "Positions in Å of the reacting groups and the atoms that hold them, with the vacuum along +z. The slab is periodic in its plane, so two bonded atoms may be printed a cell apart. The minima and saddles are r²SCAN+rVV10's.", "the path's start": "Si74 1.19 10.56 12.41; Si81 5.09 12.21 12.68; O98 1.40 11.00 13.94; H102 1.38 11.90 14.27; O105 4.92 11.32 14.10; H109 4.91 10.35 13.95; Al113 4.73 11.73 15.92; Cl114 4.32 9.79 16.66; Cl115 3.05 13.06 16.01; Cl116 6.51 12.66 16.48", "saddle 1": "Si74 1.28 10.58 12.36; Si81 5.04 12.22 12.68; O98 1.69 11.14 13.85; H102 1.01 11.41 14.48; O105 4.57 11.34 14.03; H109 4.74 10.38 13.99; Al113 3.44 11.87 15.51; Cl114 3.88 10.07 16.56; Cl115 1.50 12.51 16.32; Cl116 4.44 13.75 15.60", "saddle 2": "Si74 1.28 10.61 12.35; Si81 5.01 12.22 12.67; O98 1.66 11.24 13.82; H102 0.84 11.41 14.69; O105 4.54 11.33 14.02; H109 4.86 10.40 14.03; Al113 2.90 11.48 15.14; Cl114 3.41 9.72 16.22; Cl115 0.60 11.72 16.18; Cl116 3.42 13.49 15.68", "the path's end": "Si74 1.25 10.63 12.40; Si81 5.03 12.21 12.63; O98 1.63 11.25 13.84; H102 0.10 11.87 14.79; O105 4.62 11.29 14.01; H109 4.99 10.38 13.99; Al113 2.97 11.30 14.94; Cl114 3.16 9.52 16.07; Cl115 -0.89 12.11 15.60; Cl116 3.04 13.12 16.01"}, "notes_on_the_results": {"doubts": ["Another proposed path, which might be lower, came to nothing in DFT. It reacted in another way first."]}, "run_times": ["search for the step's paths with the learned potential PET-MAD and D3(BJ) (116 atoms): 4,318 s on 16 vCPUs (AMD EPYC).", "first guesses at the step's saddles with the learned potential PET-MAD and D3(BJ) (116 atoms): 384 s on 16 vCPUs (AMD EPYC).", "searches for saddles and their ends with a learned potential, and not DFT, 3 runs (116 atoms): 31 to 227 s each on one shared H100.", "turning groups about their bonds, with no energies: 3 s on 4 vCPUs (AMD EPYC).", "relaxations with a learned potential, and not DFT, 2 runs (114 to 116 atoms): 25 to 39 s each on one shared H100.", "checks of the proposed structures with the learned potential PET-MAD and D3(BJ), 2 runs (116 atoms): 30 to 296 s each on 8 vCPUs (AMD EPYC, Intel Xeon).", "r²SCAN+rVV10 relaxation in our DFT code, with the learned potential PET-MAD choosing the steps, 10 runs (112 to 116 atoms): 32 to 86 s each on 16 vCPUs (AMD EPYC, Intel Xeon).", "r²SCAN+rVV10 single point in our DFT code, with a search for lower electronic states, 15 runs (112 to 116 atoms): 43 to 96 s each on 16 vCPUs (AMD EPYC, Intel Xeon).", "r²SCAN+rVV10 relaxation of a molecule in our DFT code, with the learned potential PET-MAD choosing the steps, 2 runs (2 to 4 atoms): 16 to 29 s each on 8 vCPUs (AMD EPYC).", "r²SCAN+rVV10 single point of a molecule in our DFT code, with a search for lower electronic states, 2 runs (2 to 4 atoms): 17 to 23 s each on 8 vCPUs (AMD EPYC).", "r²SCAN+rVV10 search for saddles and their ends in our DFT code, with the learned potential PET-MAD choosing the steps (116 atoms): 4,032 s on 16 vCPUs (AMD EPYC).", "search for the lowest product with the learned potential PET-MAD and D3(BJ) (116 atoms): 583 s on 16 vCPUs (AMD EPYC).", "rev-vdW-DF2 single point of a molecule in our DFT code, with a search for lower electronic states, 2 runs (2 to 4 atoms): 15 s each on 8 vCPUs (AMD EPYC).", "RPBE single point of a molecule in our DFT code, with a search for lower electronic states, 2 runs (2 to 4 atoms): 8 to 9 s each on 8 vCPUs (AMD EPYC).", "HSE06-D3(BJ) single point of a molecule in our DFT code, with a search for lower electronic states, 2 runs (2 to 4 atoms): 15 to 16 s each on 8 vCPUs (AMD EPYC).", "ωB97M-V single point of a molecule in our DFT code, with a search for lower electronic states, 2 runs (2 to 4 atoms): 33 to 37 s each on 8 vCPUs (AMD EPYC).", "rev-vdW-DF2 single point in our DFT code, with a search for lower electronic states (112 atoms): 30 s on 16 vCPUs (AMD EPYC).", "RPBE single point in our DFT code, with a search for lower electronic states (112 atoms): 18 s on 16 vCPUs (AMD EPYC).", "HSE06-D3(BJ) single point in our DFT code, with a search for lower electronic states (112 atoms): 16 s on one H200.", "ωB97M-V single point in our DFT code, with a search for lower electronic states (112 atoms): 26 s on one H200.", "rev-vdW-DF2 single points on 5 structures in our DFT code, with a search for lower electronic states (116 atoms): 239 s on 16 vCPUs (AMD EPYC).", "RPBE single points on 5 structures in our DFT code, with a search for lower electronic states (116 atoms): 166 s on 16 vCPUs (Intel Xeon).", "HSE06-D3(BJ) single points on 5 structures in our DFT code, with a search for lower electronic states (116 atoms): 66 s on one H200.", "ωB97M-V single points on 5 structures in our DFT code, with a search for lower electronic states (116 atoms): 119 s on one H200.", "r²SCAN+rVV10 force constants by finite differences in our DFT code, 6 runs (112 to 116 atoms): 316 to 602 s each on 16 vCPUs (AMD EPYC).", "r²SCAN+rVV10 force constants by finite differences in our DFT code, 2 runs (2 to 4 atoms): 40 to 61 s each on 8 vCPUs (AMD EPYC).", "single points of a molecule or a capped cluster in HSE06-D3(BJ), ωB97M-V, r²SCAN+rVV10, in a triple-zeta basis, in our DFT code, 8 runs (2 to 16 atoms): 6 to 18 s each on 8 vCPUs (AMD EPYC).", "CCSD(T) of a molecule or a capped cluster in a triple-zeta basis, with MP2 in a quadruple-zeta one, in our DFT code, 3 runs (2 to 12 atoms): 7 to 44 s each on 8 vCPUs (AMD EPYC).", "CCSD(T) of a molecule or a capped cluster in a triple-zeta basis, with MP2 in a quadruple-zeta one, in our DFT code, 5 runs (14 to 16 atoms): 46 to 85 s each on 16 vCPUs (AMD EPYC)."]}